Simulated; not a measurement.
{"formula": "Na3Mn2O6", "space_group": "C2", "property": "band gap", "method": {"name": "HSE06, without phonons or spin–orbit coupling", "program": "dft", "known_error": "In our tests on 44 magnetic insulators of 3d metals, HSE06 missed the measured gap, mostly an edge of absorption, by 0.7 eV on average, and was usually too wide."}, "notes": ["The least direct gap is taken within one spin.", "HSE06's band edges were sought on its k-mesh, at points where the ground state's bands lie at or near their edges, and where its own levels pointed to a narrower gap. So a place that symmetry doesn't fix is usually taken from those bands, and is only rough.", "HSE06 can hold up moments and open a false gap in a compound that is really a metal, as many with one d electron or a mixed valence are.", "Coordinates of k are in the reciprocal axes of the conventional cell.", "The remaining notes are on the crystal's structure and ground state.", "r²SCAN+U can choose the wrong magnetic order, or give one to a crystal that really has none."], "caution": "The crystal's structure or ground state is in some doubt; see the notes after the results.", "structure": {"cell": {"a": 5.143, "b": 8.743, "c": 5.767, "beta": 108.64}, "sites": [["Na", "2a", 0, 0, 0], ["Na", "2a", 0, 0.3447, 0], ["Na", "2b", 0, 0.849, 0.5], ["Mn", "2b", 0, 0.1834, 0.5], ["Mn", "2b", 0, 0.5216, 0.5], ["O", "4c", 0.1857, 0.3546, 0.6924], ["O", "4c", 0.2346, 0.1617, 0.3065], ["O", "4c", 0.2409, 0.5419, 0.3066]], "relaxed_in": "r²SCAN+U (U = 1.7 eV on Mn)", "starting_structure": "a calculated one from the Open Quantum Materials Database"}, "values": {"band_gap_eV": 0.32, "gap_type": "indirect", "valence_top_at": "near k = (0.59, 0.03, −0.53)", "conduction_bottom_at": "zone-boundary point k = (0, 1, 0)", "least_direct_gap_eV": 0.43, "least_direct_gap_at": "zone-boundary point k = (0, 1, 0)", "sizes_of_the_largest_moments_within_atomic_spheres_μB": {"Mn": 2.63, "O": 0.28}}, "ground_state": {"method": "r²SCAN+U", "program": "dft", "energy_above_hull_meV_per_atom": 90, "band_gap_eV": 0.0, "magnetic_order": "ferromagnetic", "kind_of_order_is_decided_in_this_method": false}, "notes_on_the_results": {"notes": ["Both edges belong to the majority spin.", "The remaining notes are on the crystal's structure and ground state.", "The magnetic order is undecided, since the lowest states are too close to rank with confidence.", "The crystal comes out as a metal with its U, which suits insulators: a U favours moments, and an order of charges or orbitals that would open a gap can be missed."]}, "run_times": {"this_property": ["HSE06 single point with band energies, 3 runs (11 atoms, 135 k-points, spin-polarised): from 53 s (bands at 15 k-points) to 2.0 min (bands at 5 k-points) on 16 vCPUs, summing to 4.3 min.", "PBEsol+U single point, 6 runs (11 atoms, 3×3×3 k-mesh, spin-polarised): 4 to 8 s each on 4 vCPUs, summing to 33 s.", "PBEsol+U search for the lowest filling of the orbitals (11 atoms, 3×3×3 k-mesh, spin-polarised, light settings): 11 s on 4 vCPUs (Intel Xeon).", "Together these used 71 vCPU-minutes."]}}